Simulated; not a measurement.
{"formula": "La2Pd6AuB", "space_group": "C2/m", "property": "relaxed structure and formation energy", "method": {"name": "r²SCAN", "program": "dft", "known_error": "On alloys and other crystals with few anions or none in our tests, it missed measured formation enthalpies by 0.05 eV per atom and volumes by 1.5% on average. Its competing phases and elements may have used any of our builds. Put on one zero, their energies agreed within 0.13 meV per atom in nine of ten, but about one magnetic run in fifty ended in another state."}, "notes": ["A learned potential took the relaxation's first steps, and DFT finished it. No distortion of lower symmetry was looked for, except any that an order of spins or orbitals brings, so the crystal may be unstable against one.", "The values with spin–orbit coupling rest on a further run, with no atom moved. All the others leave it out.", "The hull is built from a list of measured and predicted phases of these elements, in the same method. Most of those were relaxed by a learned potential and then loosely by DFT, which in a few left the potential's cell as it was.", "In our tests the cohesive energies of 22 transition metals missed by 0.4 eV per atom on average, and a compound carries its elements' errors in proportion.", "The states at the Fermi level are averaged over about 0.1 eV.", "A label such as Pd1 counts that element's sites, in the structure's order.", "Our list of phases has no other structure of this formula, so none was compared."], "structure": {"cell": {"a": 9.766, "b": 5.726, "c": 7.467, "beta": 114.28}, "sites": [["La", "4i", 0.264, 0, 0.8242], ["Pd", "4i", 0.2786, 0, 0.2999], ["Pd", "8j", 0.0439, 0.243, 0.3343], ["Au", "2a", 0, 0, 0], ["B", "2d", 0, 0.5, 0.5]], "relaxed_in": "r²SCAN", "before_relaxation": {"source": "a calculated one from the Alexandria database", "space_group": "C2/m", "cell": {"a": 9.82, "b": 5.807, "c": 7.441, "beta": 113.85}, "sites": [["La", "4i", 0.2531, 0, 0.8183], ["Pd", "4i", 0.2853, 0, 0.2835], ["Pd", "8j", 0.0583, 0.2421, 0.3453], ["Au", "2a", 0, 0, 0], ["B", "2d", 0, 0.5, 0.5]]}}, "values": {"formation_energy_eV_per_atom": -0.703, "energy_above_hull_meV_per_atom": 34, "cohesive_energy_eV_per_atom": 4.91, "band_gap_eV": 0.0, "states_at_fermi_level_per_eV_per_atom": 0.27, "unenhanced_sommerfeld_coefficient_mJ_per_K2_per_mol_of_atoms": 0.63, "density_g_per_cm3": 9.81, "volume_Å3_per_atom": 19.03, "magnetic_order": "none", "formation_energy_with_spin_orbit_eV_per_atom": -0.704, "band_gap_with_spin_orbit_eV": 0.0, "states_at_fermi_level_with_spin_orbit_per_eV_per_atom": 0.27, "dimensions_of_bonding": 3, "is_polar": false, "nearest_neighbours_Å": {"Pd–B": 2.06, "Pd–Au": 2.72, "La–Pd": 2.98}, "neighbours": {"La": "12 Pd (6 at 2.98 to 3.08 and 6 at 3.50 to 3.98 Å), 3 Au (1 at 3.34 and 2 at 3.57 Å), 3 B (2 at 3.95 and 1 at 3.97 Å) and 2 La at 3.97 Å [1 more B at 4.61 Å]", "Pd1": "1 B at 2.06 Å, 1 Au at 2.72 Å, 6 Pd (2 at 2.78, 2 at 2.90 and 2 at 2.96 Å) and 3 La (2 at 2.99 and 1 at 3.50 Å)", "Pd2": "1 B at 2.08 Å, 1 Au at 2.73 Å, 6 Pd at 2.78 to 2.96 Å and 3 La (1 at 2.98, 1 at 3.08 and 1 at 3.67 Å)", "Au": "6 Pd (2 at 2.72 and 4 at 2.73 Å) and 6 La (2 at 3.34 and 4 at 3.57 Å) [distorted icosahedron]", "B": "6 Pd (2 at 2.06 and 4 at 2.08 Å) [BPd₆ octahedron]"}, "lowest_mixture_of_other_formulas": [{"formula": "LaPd3", "space_group": "Pm-3m", "share_of_atoms": 0.415, "formation_energy_eV_per_atom": -0.82, "structure_is_from": "the Materials Project"}, {"formula": "LaPd4B", "space_group": "Pnma", "share_of_atoms": 0.333, "formation_energy_eV_per_atom": -0.677, "structure_is_by_analogy": true}, {"formula": "LaPd2Au3", "space_group": "Imm2", "share_of_atoms": 0.2, "formation_energy_eV_per_atom": -0.694, "structure_is_by_analogy": true}, {"formula": "LaB6", "space_group": "Pm-3m", "share_of_atoms": 0.052, "formation_energy_eV_per_atom": -0.628, "structure_is_from": "the Materials Project"}], "energy_above_that_mixture_meV_per_atom": 34}, "notes_on_the_results": {"notes": ["The formation energy is relative to double hcp La, fcc Pd (ferromagnetic in r²SCAN, unlike the real metal; the moments lower that metal by about 10 meV per Pd atom), fcc Au and α-rhombohedral B.", "No lower state came from starting with parallel spins.", "Its electrons could fill whole bands, but these overlap the next by at least 1.02 eV."]}, "run_times": {"relaxation_and_ground_state": ["The learned potential PET-MAD, first guess at the structure, which DFT may not use (10 atoms): 12 s on 4 vCPUs (AMD EPYC).", "r²SCAN single point, 2 runs (10 atoms): 16 s (196 k-points, light settings) and 17 s (48 k-points, spin-polarised) on 4 vCPUs (AMD EPYC).", "r²SCAN single point, 3 runs (10 atoms): from 8 s (196 k-points, spin-polarised, light settings) to 13 s (486 k-points) on 16 vCPUs (AMD EPYC), summing to 31 s.", "r²SCAN relaxation (10 atoms, 200 k-points, 6 steps): 21 s on 16 vCPUs (AMD EPYC).", "r²SCAN single point with band energies (10 atoms, 245 k-points, bands at 320 k-points): 12 s on 16 vCPUs (AMD EPYC).", "r²SCAN single point with density of states (10 atoms, 100 k-points, 800-point k-mesh for the density of states): 12 s on 16 vCPUs (AMD EPYC).", "r²SCAN+SOC single point with density of states (10 atoms, 100 k-points, 800-point k-mesh for the density of states): 36 s on 16 vCPUs (AMD EPYC).", "Together these used 33 vCPU-minutes."]}}